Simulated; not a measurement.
{"formula": "Y2RuZn4", "space_group": "P4/nmm", "property": "Bader charges", "method": {"name": "r²SCAN, with Bader's analysis of the density", "program": "our DFT code", "known_error": "In our tests on over 100 crystals, our DFT code's and VASP's mean charges of an element differed by 0.01 e in the median, and by about 0.3 e at most, in perchlorates, where our DFT code's match a calculation with all the electrons."}, "notes": ["Sites are numbered by element in the order of the structure's list, and are given only where an element's atoms differ by 0.05 e or more.", "A Bader charge is not an oxidation state: in a salt it's usually smaller, and in an alloy it also counts how the atoms share the space.", "Our own script averages the atoms' charges, and gives any maximum of the density on a bond between two like atoms of a non-metal or metalloid to those atoms.", "Electrons between the atoms, as in an electride, count as an atom's unless the density has a maximum there."], "values": {"mean_charges_e": {"Y": 1.56, "Ru": -1.01, "Zn": -0.53}, "charges_of_unlike_sites_e": {"Y1": 1.51, "Y2": 1.61}, "mean_basin_volumes_Å3": {"Y": 15.9, "Ru": 21.3, "Zn": 18.2}}, "structure": {"origin_choice": 2, "cell": {"a": 6.907, "c": 5.285}, "sites": [["Y", "2a", 0.75, 0.25, 0], ["Y", "2c", 0.25, 0.25, 0.2298], ["Ru", "2b", 0.75, 0.25, 0.5], ["Zn", "8j", 0.0636, 0.0636, 0.7051]], "relaxed_in": "r²SCAN", "starting_structure": "a calculated one, made by putting other elements into a structure from the Materials Project or the Crystallography Open Database and relaxing it with the learned potential PET-OMat"}, "ground_state": {"method": "r²SCAN", "program": "our DFT code", "energy_above_hull_meV_per_atom": 0, "magnetic_order": "none"}, "run_times": {"this_property": ["Our DFT code, r²SCAN single point with Bader charges (14 atoms, 350 k-points): 43 s on 4 vCPUs (AMD EPYC)."]}}